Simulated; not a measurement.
{"formula": "Sr2AgSi", "space_group": "P2_1/m", "property": "orbital make-up of the electronic states", "method": {"name": "r²SCAN, with Löwdin's projections of the states", "program": "our DFT code", "known_error": "In our tests on 61 crystals, our DFT code and VASP agreed within 0.05 eV on a centre and 1 point on a share nine times in ten, but another choice of orbitals often changes a share by 10 to 60% of itself, and typically moves a centre by 0.1 eV, or by 0.3 for an early metal's d and 0.7 for a metal's p."}, "notes": ["Our DFT code projects the states on free atoms' orbitals, made orthogonal by Löwdin's method, and our own script averages over energy, so counts and shares are approximate.", "A shell's centre is the mean energy of the middle 80% of its filled states, over all its element's atoms, and its marks are the means around their 10% and 90% points. Its count includes its share of the bonds, so a formally empty shell has one too.", "Energies are from the Fermi level, and states are counted down to −12 eV, or −17 for Si 3p. A shell may have gaps between its marks, so its centre is a mean and needn't be a level. Weight in a distant band can pull a mark far out, and the centre too.", "Densities of states are of both spins, and are converged to about 5%, except beside narrow peaks and in dips. Those at the Fermi level are averaged over about 0.1 eV, so beside a steep edge they take in its tail.", "The rest of the states lies in shells that aren't named, such as most elements' outer s, or in no orbital, as between the atoms. Most metals' empty p shells aren't projected on, so their neighbours' counts and shares take in part of that weight.", "The empty d shell of Sr is projected on for the shares, and not for the counts.", "The d shell of Sr is wide enough to take in part of the neighbours' states, so its weight at the Fermi level can be too high."], "values": {"filled_shells": {"Ag 4d": {"electrons_per_atom": 9.9, "centre_eV": -5.09, "lower_mark_eV": -5.3, "upper_mark_eV": -4.7}, "Si 3p": {"electrons_per_atom": 4.1, "centre_eV": -1.54, "lower_mark_eV": -3.9, "upper_mark_eV": -0.5}}, "states_at_the_fermi_level_per_eV_per_atom": 0.63, "mean_states_per_eV_per_atom_in_ranges_from_the_fermi_level": {"−1.5 to 0 eV": 0.6, "−0.3 to 0 eV": 0.55, "0 to 0.3 eV": 0.56, "0 to 1.5 eV": 0.64}, "shares_at_the_fermi_level_percent": {"Sr 4d": 43, "Si 3p": 29, "Ag 4d": 2, "the rest": 25}, "states_at_the_fermi_level_per_eV_per_atom_of_its_element": {"Sr 4d": 0.55, "Ag 4d": 0.048, "Si 3p": 0.75}}, "structure": {"cell": {"a": 6.211, "b": 4.633, "c": 8.878, "beta": 109.16}, "sites": [["Sr", "2e", 0.2066, 0.25, 0.4318], ["Sr", "2e", 0.7154, 0.25, 0.926], ["Ag", "2e", 0.6727, 0.25, 0.2736], ["Si", "2e", 0.1569, 0.25, 0.7852]], "relaxed_in": "r²SCAN", "starting_structure": "a calculated one from the Alexandria database"}, "ground_state": {"method": "r²SCAN", "program": "our DFT code", "energy_above_hull_meV_per_atom": 57, "magnetic_order": "none"}, "notes_on_the_results": {"notes": ["Within 1.5 eV of the Fermi level the density of states, per eV and atom and averaged over about 0.1 eV, is highest (1.05) at +1.30 eV. Within 1.5 eV of the Fermi level it is lowest (0.25) at +0.55 eV."]}, "run_times": {"this_property": ["Our DFT code, r²SCAN single point with density of states, 2 runs (8 atoms, 240 k-points, 1,232-point k-mesh for the density of states): 22 to 49 s each on 16 vCPUs.", "Of these, the runs added for the analysis of the shells (methods run: r²SCAN) used 5.9 vCPU-minutes.", "Of these, the runs added for the analysis of the Fermi level (methods run: r²SCAN) used 13 vCPU-minutes.", "A calculation may also rest on runs that weren't added for it."]}}